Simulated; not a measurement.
{"formula": "LiCrV(P2O7)2", "space_group": "P1", "property": "effective masses", "method": {"name": "r²SCAN+U without spin–orbit coupling or phonons, as the bare bands' conductivity masses, averaged over each edge's carriers at 300 K", "program": "The DFT code and BoltzTraP2 26.3.1"}, "notes": ["A carrier's mass is the harmonic mean over directions.", "The distance to the next band is the least at one k-point, among the states within 0.1 eV of the edge.", "A density-of-states mass is that of one band with both spins which would hold as many carriers.", "The moments are held in their order, which a real crystal may have lost at 300 K. Another order, even of nearly the same energy, can halve or double a heavy mass.", "Values are capped at 50 mₑ. A heavier mass is only rough, and the interpolation's noise can make it far too light.", "These masses can depend strongly on the U, and with the same U two codes differed by a quarter in one of our tests. Real carriers in such a crystal may hop as small polarons, which are left out.", "Coordinates of k are in the reciprocal axes of the conventional cell.", "The remaining notes are on the crystal's structure and ground state.", "In our tests on oxides, the gap in r²SCAN with a U missed measured ones by 0.5 eV on average, and was about as often too wide as too narrow.", "r²SCAN+U can choose the wrong magnetic order, or give one to a crystal that really has none."], "caution": "Some of these results are doubtful; see the notes after them.", "values": {"electron_mass_mₑ": 5.5, "electron_masses_by_direction_mₑ": {"along a": 1.8, "at 7° from the normal to the ab plane": "over 50", "at 8° from the normal to the ac plane": "over 50"}, "electron_density_of_states_mass_mₑ": 7.0, "effective_density_of_conduction_states_at_300_K_per_cm3": 4.6e+20, "conduction_bottom_at": "zone-boundary point k = (0, 0.5, 0)", "distance_to_the_next_conduction_band_of_its_spin_eV": 0.16, "distance_to_the_conduction_bottom_of_the_other_spin_eV": 0.87, "hole_mass_mₑ": 8.7, "hole_masses_by_direction_mₑ": {"along a": 3.1, "at 11° from [011]": "over 50", "at 17° from [01−1]": "over 50"}, "hole_density_of_states_mass_mₑ": 7.6, "effective_density_of_valence_states_at_300_K_per_cm3": 5.3e+20, "valence_top_at": "zone-boundary point k = (−0.5, 0.5, 0.5)", "distance_to_the_next_valence_band_of_its_spin_eV": 0.16, "distance_to_the_valence_top_of_the_other_spin_eV": 0.87}, "structure": {"cell": {"a": 4.796, "b": 6.908, "c": 7.968, "alpha": 90.25, "beta": 90.79, "gamma": 107.3}, "sites": [["Li", "1a", -0.0028, 0.0032, -0.0034], ["Cr", "1a", 0.053, 0.0565, 0.3641], ["V", "1a", 0.6218, 0.6003, 0.8552], ["P", "1a", 0.0706, 0.4243, 0.0839], ["P", "1a", 0.233, 0.8495, 0.6778], ["P", "1a", 0.4408, 0.8143, 0.1847], ["P", "1a", 0.628, 0.2367, 0.5843], ["O", "1a", 0.001, 0.8141, 0.8134], ["O", "1a", 0.114, 0.8408, 0.5028], ["O", "1a", 0.2263, 0.9377, 0.1745], ["O", "1a", 0.2562, 0.5824, 0.2175], ["O", "1a", 0.2616, 0.4111, 0.9342], ["O", "1a", 0.4182, 0.7038, 0.6987], ["O", "1a", 0.4389, 0.2371, 0.4319], ["O", "1a", 0.4425, 0.071, 0.7182], ["O", "1a", 0.5833, 0.8145, 0.0127], ["O", "1a", 0.6613, 0.8701, 0.3241], ["O", "1a", 0.7046, 0.4323, 0.6882], ["O", "1a", 0.8162, 0.4997, 0.0265], ["O", "1a", 0.9033, 0.1824, 0.5485], ["O", "1a", 0.9672, 0.2226, 0.1701]], "relaxed_in": "r²SCAN+U (U = 1 eV on Cr and 1 eV on V)", "starting_structure": "a calculated one from the Materials Project"}, "ground_state": {"method": "r²SCAN+U", "program": "dft", "energy_above_hull_meV_per_atom": 7, "magnetic_order": "ferromagnetic"}, "notes_on_the_results": {"notes": ["Electrons, whose edge lies at the zone-boundary point k = (0, 0.5, 0): 1.84 mₑ along a, 250 at 7° from the normal to the ab plane and 590 at 8° from the normal to the ac plane, with a harmonic mean of 5.47. Their density-of-states mass, that of one band with both spins which would hold as many carriers as all their valleys do, is 6.95 mₑ. At the edge's own wavevector, the next band of its spin lies 0.27 eV higher. Among the states within 0.1 eV of the edge, that vertical distance falls to about 0.16 eV. The other spin's edge lies about 0.87 eV higher.", "Holes, whose edge lies at the zone-boundary point k = (−0.5, 0.5, 0.5): 3.09 mₑ along a, 52 at 11° from [011] and 270 at 17° from [01−1], with a harmonic mean of 8.65. Their density-of-states mass, that of one band with both spins which would hold as many carriers as all their valleys do, is 7.61 mₑ. At the edge's own wavevector, the next band of its spin lies 0.26 eV lower. Among the states within 0.1 eV of the edge, that vertical distance falls to about 0.16 eV. The other spin's edge lies about 0.87 eV lower.", "The gap of these bands, 1.06 eV, is well under HSE06's, 2.48, but HSE06 can overstate the gaps of such compounds, so either may be the nearer."], "on_the_method": {"known_error": "We have no test on magnets or on bands as narrow as its electrons' and holes', whose masses depend strongly on the functional and the U, and whose real carriers often hop as small polarons."}}, "run_times": {"this_property": ["r²SCAN+U single point with band energies, 4 runs (21 atoms, 192 k-points, spin-polarised): from 58 s (bands at 320 k-points) to 83 s (bands at 300 k-points) on 16 vCPUs (AMD EPYC), summing to 4.8 min.", "BoltzTraP2, band interpolation and Boltzmann transport (21 atoms, 5 bands, 366 irreducible k-points): 3 s on 4 vCPUs (AMD EPYC).", "Together these used 76 vCPU-minutes."]}}